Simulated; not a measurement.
{"formula": "ScCrPd6", "space_group": "P4/mmm", "property": "electric field gradients and quadrupole couplings", "method": {"name": "r²SCAN", "program": "our DFT code", "known_error": "In our tests on 74 crystals, none a known magnet or with a U, 83 quadrupole couplings lay typically 10% from the measured ones, but small ones can be far off, and in four salts with nearly degenerate d orbitals Fe's Mössbauer splittings were mostly 1.6 to 3 times too large."}, "notes": ["The gradients are for atoms at rest. Vzz is the tensor's principal value of largest size. A coupling is the size of eQVzz/h, for the isotope's tabulated quadrupole moment Q (Stone, IAEA, INDC(NDS)-0833, 2021). A site's number counts its element's sites in the structure's order.", "The gradients are those of the magnetic state, whose order, uneven filling of the orbitals or slight distortion can give a site a gradient or an asymmetry that the structure's symmetry forbids. Where it makes a site's atoms differ, the largest is given. An NQR line leaves out the hyperfine field of that order, which would split it.", "The remaining notes are on the crystal's structure and ground state.", "r²SCAN puts the magnetic metals Cr, Fe and Co too low in energy beside many of their compounds, so one that has been made can seem unstable, most of all where that element is among its competing phases.", "r²SCAN can give a metal moments that are too large, or that the real one lacks, and can choose the wrong order."], "caution": "Some of these results are doubtful; see the notes after them.", "values": {"sites": {"Sc": {"Vzz_1e21_V_per_m2": -0.14, "asymmetry": 0.0, "Vzz_axis": "along c", "isotope": "45Sc", "quadrupole_coupling_size_MHz": 0.728, "highest_NQR_line_MHz": 0.156}, "Cr": {"Vzz_1e21_V_per_m2": -0.82, "asymmetry": 0.0, "isotope": "53Cr", "quadrupole_coupling_size_MHz": 2.99, "highest_NQR_line_MHz": 1.5}, "Pd1": {"Vzz_1e21_V_per_m2": -9.28, "asymmetry": 0.0, "isotope": "105Pd", "quadrupole_coupling_size_MHz": 148, "highest_NQR_line_MHz": 44.4}, "Pd2": {"Vzz_1e21_V_per_m2": -4.53, "asymmetry": 0.0, "isotope": "105Pd", "quadrupole_coupling_size_MHz": 72.2, "highest_NQR_line_MHz": 21.7}, "Pd3": {"Vzz_1e21_V_per_m2": -5.82, "asymmetry": 0.03, "isotope": "105Pd", "quadrupole_coupling_size_MHz": 92.9, "highest_NQR_line_MHz": 27.9}}}, "structure": {"cell": {"a": 3.929, "c": 7.911}, "sites": [["Sc", "1a", 0, 0, 0], ["Cr", "1b", 0, 0, 0.5], ["Pd", "1c", 0.5, 0.5, 0], ["Pd", "1d", 0.5, 0.5, 0.5], ["Pd", "4i", 0, 0.5, 0.254]], "relaxed_in": "r²SCAN", "starting_structure": "a calculated one from the Alexandria database"}, "ground_state": {"method": "r²SCAN", "program": "our DFT code", "energy_above_hull_meV_per_atom": 14, "magnetic_order": "antiferromagnetic"}, "notes_on_the_results": {"notes": ["At Sc, a coarser mesh of k-points changes the gradient by 6%.", "The gradient at Pd1, Pd2 and Pd3 is what is left of large parts that cancel. In our repeats of gradients over 0.3 × 10²¹ V/m² that passed our other checks, our DFT code's and VASP's sizes differed by over a quarter at 3 of 36 sites of Pd and 12 of 55 of Pt.", "At Cr, Pd1, Pd2 and Pd3, a coarser mesh of k-points may change the gradient by up to a quarter, or by 0.04 × 10²¹ V/m² where it is small."]}, "run_times": {"this_property": ["Our DFT code, r²SCAN single point with electric field gradients, 2 runs (16 atoms, spin-polarised): 35 s (392 k-points) and 56 s (800 k-points) on 16 vCPUs (AMD EPYC)."]}}